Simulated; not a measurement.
{"formula": "NiBSe3", "space_group": "C2/m", "property": "refractive index and optical absorption", "method": {"name": "r²SCAN+rVV10 by independent particles, moved to HSE06's gap, without excitons, local fields, phonons or spin–orbit coupling", "program": "dft"}, "notes": ["The onsets share the error of HSE06's gap. In our tests on eight compounds of Cr, Fe, Co or Ni without moments, HSE06's gap was always wider than the measured one, by 0.5 to 2.3 eV, about as much as it lay above plain r²SCAN's."], "caution": "Some of these results are doubtful; see the notes after them.", "structure": {"cell": {"a": 5.802, "b": 10.04, "c": 6.479, "beta": 107.37}, "sites": [["Ni", "4g", 0, 0.1666, 0], ["B", "4i", 0.4543, 0, 0.8637], ["Se", "4i", 0.2383, 0, 0.2329], ["Se", "8j", 0.2473, 0.3298, 0.2311]], "relaxed_in": "r²SCAN+rVV10", "starting_structure": "a calculated one, made by putting other elements into a structure from the Materials Project or the Crystallography Open Database and relaxing it with the learned potential PET-OMat"}, "values": {"refractive_index_at_long_wavelengths": 4.34, "electronic_permittivity": 18.9, "refractive_index_at_589_nm": 3.91, "refractive_index_at_589_nm_by_polarisation": {"along b": 3.7, "perpendicular to the bc plane": 3.94, "along c": 4.19}, "birefringence_at_long_wavelengths": 0.883, "birefringence_at_589_nm": 0.5, "abbe_number": null, "onset_of_direct_absorption_at_1_per_μm_eV": 0.99, "onset_above_band_gap_eV": 0.58, "onset_of_direct_absorption_at_10_per_μm_eV": 1.23, "direct_absorption_at_589_nm_per_μm": 57, "efficiency_of_an_ideal_solar_cell_0.5_μm_thick_by_direct_absorption_percent": 7.7}, "ground_state": {"method": "r²SCAN+rVV10", "program": "dft", "energy_above_hull_meV_per_atom": 27, "magnetic_order": "none"}, "notes_on_the_results": {"notes": ["The shift to HSE06's gap, of 0.37 eV, is probably set by d or f levels. It would then be false for the other transitions, and this spectrum far from the real one.", "Every transition is moved up by 0.37 eV, which makes the least direct gap 0.60 eV, as in HSE06. The band gap in HSE06 is 0.41 eV, and without phonons nothing is absorbed between the two.", "The transition across r²SCAN+rVV10's least direct gap, at Γ, is forbidden or nearly so: its Kane energy 2|p|²/m is under 0.01 eV. The first transition at that point whose mean Kane energy is 1 eV or more lies 1.30 eV higher.", "Direct absorption that is under 1 per μm, but can still matter in a thick piece, begins at the least direct gap of 0.60 eV.", "Some polarisation reaches 1 per μm at 0.97 eV, and at 1.10 eV all of them do, a spread of 0.13 eV. The first polarisation lies at 20° from a and the last at 46° from c, 81° apart.", "Up to 8 eV, the mean ε₂, smoothed, has a peak of 25 at 1.5 eV.", "Light of 589 nm lies above the direct gap, so the index there is the real part of a complex one, which we haven't tested and which can change fast with the wavelength. The mean index doesn't rise from 656 nm to 486, where it is 4.30 and 2.99, so it has no Abbe number.", "Sunlight (AM1.5G) offers 66.9 mA/cm² above the band gap of 0.41 eV, of which a film 500 nm thick on a mirror, with no reflection at its front, absorbs 52.4 by direct transitions. With only the radiative loss of a perfect absorber with that gap, a film's efficiency would be 7.7%. That is as uncertain as the absorption near the edge.", "The shift exceeds the gap that it corrects, so the strength of the absorption near the edge is uncertain. Local fields would lower the index and the absorption most for light polarised perpendicular to its layers. In our tests on four layered semiconductors, that index less the one within the layers was 0.2 to 0.6 too high, so a large birefringence may be half the real one, and a small one many times too small or of the wrong sign.", "Spin–orbit coupling, which is left out, narrows the least direct gap by 0.15 eV, and may move the onsets by as much. A solar cell's efficiency could be far from this one.", "The remaining notes are on the crystal's structure and ground state.", "In r²SCAN+rVV10, a gap as narrow as this crystal's is often half the real one, or less."], "on_the_method": {"known_error": "In our test on pyrite, in which so large a shift was set by d levels, this method put the edge of absorption over 1 eV too high."}}, "run_times": {"this_property": ["HSE06 single point with band energies, 2 runs (10 atoms, 100 k-points): 39 s (bands at 6 k-points) and 50 s (bands at 5 k-points) on 16 vCPUs (AMD EPYC).", "HSE06 single point (10 atoms, 100 k-points): 78 s on 16 vCPUs (AMD EPYC).", "r²SCAN+rVV10 single point with independent-particle optics, 2 runs (10 atoms, 180 k-points): 34 s (1 k-point for the optics, 23 empty bands) and 20 min (47 empty bands) on 4 vCPUs (AMD EPYC).", "Together these used 2.1 vCPU-hours."]}}